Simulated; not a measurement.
{"formula": "K5AgCl6", "space_group": "C2/m", "property": "band gap", "method": {"name": "HSE06, without phonons or spin–orbit coupling, but for the values that name the coupling", "program": "dft"}, "notes": ["Coordinates of k are in the reciprocal axes of the conventional cell."], "structure": {"cell": {"a": 7.469, "b": 12.961, "c": 7.455, "beta": 109.49}, "sites": [["K", "2a", 0, 0, 0], ["K", "4g", 0, 0.3308, 0], ["K", "4h", 0, 0.1664, 0.5], ["Ag", "2d", 0, 0.5, 0.5], ["Cl", "4i", 0.2692, 0, 0.735], ["Cl", "8j", 0.2628, 0.1574, 0.2609]], "relaxed_in": "r²SCAN+rVV10", "starting_structure": "a calculated one from the Alexandria database"}, "values": {"band_gap_eV": 4.95, "gap_type": "indirect", "valence_top_at": "zone-boundary point k = (0, 0, 0.5)", "conduction_bottom_at": "Γ", "least_direct_gap_eV": 5.01, "least_direct_gap_at": "Γ", "band_gap_with_spin_orbit_eV": 4.92}, "ground_state": {"method": "r²SCAN+rVV10", "program": "dft", "energy_above_hull_meV_per_atom": 25, "band_gap_eV": 3.88, "magnetic_order": "none"}, "notes_on_the_results": {"notes": ["The gap with spin–orbit coupling is HSE06's, less the 0.03 eV that the coupling takes from the gap in r²SCAN on this structure."], "on_the_method": {"known_error": "In our tests on ten ionic halides to which it gave 4 to 6 eV, HSE06 was 1.1 to 2.6 eV narrower than the measured band gap."}}, "run_times": {"this_property": ["HSE06 single point with band energies (12 atoms, 3×3×3 k-mesh, bands at 6 k-points): 17 s on 16 vCPUs (Intel Xeon).", "r²SCAN single point, 2 runs (12 atoms): 16 s (3×3×3 k-mesh) and 31 s (5×5×5 k-mesh) on 4 vCPUs (Intel Xeon).", "r²SCAN single point with band energies (12 atoms, 3×3×3 k-mesh, bands at 76 k-points): 11 s on 16 vCPUs (Intel Xeon).", "r²SCAN single point with band energies (12 atoms, 3×3×3 k-mesh, bands at 45 k-points): 18 s on 4 vCPUs (Intel Xeon).", "r²SCAN+SOC single point with band energies (12 atoms, 3×3×3 k-mesh, with a search for the band edges over many further k-points): 12 s on 16 vCPUs (Intel Xeon).", "Together these used 15 vCPU-minutes.", "Of these, the runs added for a study of the band edges with spin–orbit coupling (methods run: r²SCAN, r²SCAN+SOC) used 10 vCPU-minutes.", "A calculation may also rest on runs that weren't added for it."]}}